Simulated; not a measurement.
{"formula": "Sc3Ru2Ga", "space_group": "P4/mmm", "property": "Bader charges", "method": {"name": "r²SCAN, with Bader's analysis of the density", "program": "our DFT code", "known_error": "In our tests on over 100 crystals, our DFT code's and VASP's mean charges of an element differed by 0.01 e in the median, and by about 0.3 e at most, in perchlorates, where our DFT code's match a calculation with all the electrons."}, "notes": ["A Bader charge is not an oxidation state: in a salt it's usually smaller, and in an alloy it also counts how the atoms share the space.", "Our own script averages the atoms' charges, and gives any maximum of the density on a bond between two like atoms of a non-metal or metalloid to those atoms.", "Electrons between the atoms, as in an electride, count as an atom's unless the density has a maximum there."], "values": {"mean_charges_e": {"Sc": 1.48, "Ru": -1.65, "Ga": -1.16}, "mean_basin_volumes_Å3": {"Sc": 10.6, "Ru": 23.8, "Ga": 23.6}}, "structure": {"cell": {"a": 3.264, "c": 9.646}, "sites": [["Sc", "1a", 0, 0, 0], ["Sc", "2g", 0, 0, 0.3176], ["Ru", "2h", 0.5, 0.5, 0.1671], ["Ga", "1d", 0.5, 0.5, 0.5]], "relaxed_in": "r²SCAN", "starting_structure": "a calculated one from the Alexandria database"}, "ground_state": {"method": "r²SCAN", "program": "our DFT code", "energy_above_hull_meV_per_atom": 0, "magnetic_order": "none"}, "run_times": {"this_property": ["Our DFT code, r²SCAN single point with Bader charges (6 atoms, 864 k-points): 14 s on 4 vCPUs (AMD EPYC)."]}}